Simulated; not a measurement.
{"formula": "LiRuAs", "space_group": "P4/nmm", "property": "Bader charges", "method": {"name": "r²SCAN, with Bader's analysis of the density", "program": "our DFT code", "known_error": "In our tests on over 100 crystals, our DFT code's and VASP's mean charges of an element differed by 0.01 e in the median, and by about 0.3 e at most, in perchlorates, where our DFT code's match a calculation with all the electrons."}, "notes": ["A Bader charge is not an oxidation state: in a salt it's usually smaller, and in an alloy it also counts how the atoms share the space.", "Our own script averages the atoms' charges, and gives any maximum of the density on a bond between two like atoms of a non-metal or metalloid to those atoms.", "Electrons between the atoms, as in an electride, count as an atom's unless the density has a maximum there."], "structure": {"origin_choice": 2, "cell": {"a": 4.031, "c": 6.055}, "sites": [["Li", "2c", 0.25, 0.25, 0.3329], ["Ru", "2a", 0.75, 0.25, 0], ["As", "2c", 0.25, 0.25, 0.7742]], "relaxed_in": "r²SCAN", "starting_structure": "a calculated one, made by putting other elements into a structure from the Materials Project or the Crystallography Open Database and relaxing it with the learned potential PET-OMat"}, "values": {"mean_charges_e": {"Li": 0.88, "Ru": -0.29, "As": -0.58}, "mean_basin_volumes_Å3": {"Li": 3.8, "Ru": 18.5, "As": 26.9}}, "ground_state": {"method": "r²SCAN", "program": "our DFT code", "energy_above_hull_meV_per_atom": 0, "magnetic_order": "none"}, "run_times": {"this_property": ["Our DFT code, r²SCAN single point with Bader charges (6 atoms, 864 k-points): 7 s on 4 vCPUs (AMD EPYC)."]}}